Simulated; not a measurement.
{"material": "amorphous Ti₀.₆Zr₀.₄O₂ on 3C-SiC", "family": "amorphous insulators on silicon, germanium and other cubic channels", "design": {"channel": "3C-SiC", "host": "Ti", "guest": "Zr", "share": 0.4, "nitrogen": 0}, "what": "one cell of amorphous Ti₀.₆Zr₀.₄O₂", "formula": "Ti21Zr14O70", "method": "Quenched from the melt with the learned potential PET-MAD, which also gave the vibrations, and relaxed with its cell in r²SCAN (our DFT code). The gap with vibrations is from one snapshot, so its difference from the gap at rest is noisy. A gap is at Γ. It passes over one filled level for every 20 anions, and up to as many empty ones that are spread over fewer than ten atoms. The optical permittivity is from r²SCAN in VASP.", "check_against_measurements": {"summary": "This method failed its check, against internal photoemission from one group on 12 channels and photoemission from seven groups on silicon. Between channels, a change in the insulator's conduction edge over the channel's valence edge was 0.68 eV off (root mean square), where 0.5 was allowed and predicting no change gives 0.70. A change of insulator was 0.69 eV off for electrons, against 0.64, and 0.87 for holes, against 0.92. Without silica, both were about twice as far off as predicting no change. Against internal photoemission, the conduction edges of insulators other than silica lay 0.5 eV too low on silicon, on average, and 0.5 eV too high on germanium. Barriers for holes were 0.7 eV too high on average, and Al₂O₃'s and HfO₂'s on silicon 0.9 to 2.3 eV too high. Nine of the alloy channels weren't compared, SiGe among them. The channel's gap, which the barrier for electrons subtracts, is unchecked, as are the density, the permittivity and the bonds.", "properties": {}}, "caveats": ["By our own rule, a cell is partly crystallised if its cations' strongest Bragg peak is over half a perfect crystal's. Glassy ones have 0.15 to 0.4 of it, and some lie between.", "The hybrid's gaps of these glasses can miss those of real films by about 2 eV either way. Silica's is 9.9 eV against a measured 8.9 (Afanas'ev and Stesmans, 2000)."], "quench_ps": 14.1, "partly_crystallised": false, "density_g_cm3": 4.188, "optical_permittivity_zz": 4.67, "gap_ev": {"r2scan": 3.42, "hse06": 4.64, "dielectric_dependent_pbe0": 5.058, "dielectric_dependent_pbe0_with_vibrations": 4.829}, "cations": {"Ti": {"anions_around": 5.667, "median_bond_angstrom": 1.948}, "Zr": {"anions_around": 6.357, "median_bond_angstrom": 2.124}}, "largest_force_left_ev_angstrom": 0.022, "structure_from_learned_potential": {"lattice_angstrom": [[11.089, 0.0, 0.0], [0.0, 11.089, 0.0], [0.0, 0.0, 11.089]], "sites_fractional": [["O", 0.5888, 0.6828, 0.1843], ["Ti", 0.543, 0.2828, 0.4715], ["Ti", 0.068, 0.7598, 0.4289], ["O", 0.3955, 0.7144, 0.28], ["Ti", 0.7083, 0.3736, 0.7177], ["O", 0.3904, 0.4955, 0.2531], ["O", 0.5217, 0.1225, 0.1158], ["Ti", 0.5679, 0.4929, 0.9137], ["O", 0.5014, 0.0308, 0.6497], ["O", 0.8084, 0.5315, 0.2903], ["Ti", 0.807, 0.683, 0.4163], ["O", 0.2206, 0.436, 0.3833], ["O", 0.654, 0.3614, 0.8702], ["Ti", 0.9313, 0.8388, 0.1737], ["O", 0.9681, 0.6003, 0.4806], ["O", 0.3311, 0.2971, 0.1485], ["O", 0.2887, 0.9787, 0.5383], ["O", 0.9713, 0.6811, 0.7178], ["O", 0.7384, 0.8111, 0.3339], ["Ti", 0.9214, 0.5147, 0.6105], ["O", 0.8551, 0.2528, 0.3359], ["O", 0.9503, 0.7223, 0.2953], ["Ti", 0.6542, 0.7222, 0.0405], ["O", 0.0745, 0.1389, 0.0638], ["O", 0.9038, 0.8223, 0.5079], ["O", 0.7795, 0.2234, 0.6978], ["O", 0.1761, 0.1339, 0.4293], ["Zr", 0.328, 0.3604, 0.967], ["O", 0.2445, 0.3092, 0.5843], ["O", 0.242, 0.3486, 0.7992], ["O", 0.794, 0.4114, 0.5572], ["Zr", 0.5576, 0.7777, 0.3469], ["Zr", 0.1661, 0.6618, 0.6996], ["Zr", 0.8483, 0.2222, 0.5127], ["O", 0.0959, 0.9168, 0.3827], ["O", 0.6419, 0.6337, 0.4319], ["O", 0.1828, 0.6842, 0.8793], ["O", 0.4768, 0.9337, 0.4105], ["Zr", 0.4265, 0.872, 0.6107], ["O", 0.4362, 0.1948, 0.3788], ["Ti", 0.7777, 0.3631, 0.2495], ["O", 0.5053, 0.6578, 0.981], ["O", 0.802, 0.788, 0.8297], ["O", 0.8386, 0.4798, 0.7685], ["O", 0.6494, 0.8829, 0.0156], ["O", 0.0635, 0.7823, 0.1012], ["Zr", 0.5162, 0.2863, 0.1892], ["Ti", 0.1631, 0.6523, 0.044], ["O", 0.2757, 0.0242, 0.2492], ["O", 0.5891, 0.52, 0.7067], ["Zr", 0.1048, 0.0833, 0.2536], ["Ti", 0.1466, 0.2998, 0.4447], ["O", 0.6668, 0.1611, 0.5044], ["O", 0.4209, 0.9367, 0.9286], ["Zr", 0.0486, 0.0647, 0.865], ["Zr", 0.9367, 0.5723, 0.1661], ["O", 0.1146, 0.1343, 0.7], ["Ti", 0.019, 0.2895, 0.0315], ["O", 0.0143, 0.3247, 0.5445], ["O", 0.5001, 0.4185, 0.0476], ["Zr", 0.0981, 0.995, 0.5639], ["Zr", 0.3481, 0.5789, 0.417], ["O", 0.3004, 0.7543, 0.0643], ["O", 0.0173, 0.2613, 0.8653], ["O", 0.8922, 0.0235, 0.9398], ["Zr", 0.8754, 0.6246, 0.8712], ["Ti", 0.874, 0.8309, 0.666], ["O", 0.7777, 0.6648, 0.5996], ["O", 0.6198, 0.3466, 0.3412], ["Ti", 0.417, 0.6325, 0.1332], ["O", 0.6229, 0.0921, 0.8523], ["O", 0.3916, 0.1979, 0.9164], ["Ti", 0.1135, 0.3098, 0.7111], ["Ti", 0.2275, 0.4166, 0.2111], ["O", 0.4563, 0.7128, 0.5074], ["Ti", 0.4914, 0.0819, 0.9609], ["Ti", 0.6422, 0.103, 0.6698], ["Ti", 0.2945, 0.8393, 0.9062], ["O", 0.0019, 0.5776, 0.9868], ["O", 0.8311, 0.7247, 0.0854], ["O", 0.2921, 0.5325, 0.0613], ["O", 0.0727, 0.4833, 0.6934], ["Ti", 0.35, 0.045, 0.3915], ["O", 0.5459, 0.2875, 0.6509], ["O", 0.1519, 0.373, 0.0373], ["Zr", 0.3858, 0.4076, 0.6701], ["O", 0.9121, 0.3887, 0.1276], ["O", 0.4521, 0.4301, 0.4965], ["O", 0.4157, 0.4709, 0.8421], ["O", 0.1766, 0.9482, 0.9083], ["Ti", 0.6081, 0.65, 0.6065], ["O", 0.116, 0.2789, 0.2677], ["O", 0.5774, 0.7858, 0.6843], ["O", 0.2987, 0.5626, 0.6174], ["O", 0.9508, 0.0816, 0.5083], ["O", 0.1148, 0.5551, 0.1918], ["O", 0.1964, 0.6719, 0.4011], ["O", 0.7129, 0.5832, 0.9507], ["Zr", 0.7451, 0.9555, 0.8794], ["O", 0.9505, 0.993, 0.2076], ["O", 0.3152, 0.8015, 0.7385], ["O", 0.6877, 0.3048, 0.1318], ["O", 0.9904, 0.938, 0.7212], ["O", 0.1283, 0.7993, 0.5859], ["O", 0.7486, 0.9706, 0.6869]]}, "structure_after_r2scan": {"lattice_angstrom": [[11.454, 0.285, 0.046], [0.285, 10.667, 0.093], [0.046, 0.093, 11.048]], "sites_fractional": [["O", 0.5894, 0.6805, 0.175], ["Ti", 0.5413, 0.2812, 0.4694], ["Ti", 0.0585, 0.7648, 0.4175], ["O", 0.399, 0.7089, 0.2746], ["Ti", 0.7338, 0.3774, 0.7369], ["O", 0.3957, 0.4835, 0.2539], ["O", 0.5316, 0.124, 0.1208], ["Ti", 0.5654, 0.4956, 0.9015], ["O", 0.5029, 0.0195, 0.6464], ["O", 0.8121, 0.5414, 0.2911], ["Ti", 0.8069, 0.6977, 0.409], ["O", 0.2273, 0.4315, 0.382], ["O", 0.6566, 0.3552, 0.8802], ["Ti", 0.9271, 0.8693, 0.1316], ["O", 0.9722, 0.5984, 0.4768], ["O", 0.3369, 0.2894, 0.1463], ["O", 0.2883, 0.9771, 0.5369], ["O", 0.9667, 0.6788, 0.7223], ["O", 0.7245, 0.8222, 0.3308], ["Ti", 0.928, 0.5166, 0.6097], ["O", 0.8541, 0.257, 0.3388], ["O", 0.9434, 0.7403, 0.2845], ["Ti", 0.6478, 0.7243, 0.0294], ["O", 0.0669, 0.1341, 0.0692], ["O", 0.8974, 0.8292, 0.4998], ["O", 0.7776, 0.2148, 0.7036], ["O", 0.171, 0.139, 0.4332], ["Zr", 0.3319, 0.3574, 0.9647], ["O", 0.2344, 0.3046, 0.5864], ["O", 0.2409, 0.3409, 0.8044], ["O", 0.7971, 0.4165, 0.5683], ["Zr", 0.5553, 0.7714, 0.3416], ["Zr", 0.161, 0.6605, 0.7016], ["Zr", 0.8428, 0.2246, 0.5176], ["O", 0.0949, 0.926, 0.3853], ["O", 0.6518, 0.6329, 0.4315], ["O", 0.1868, 0.6795, 0.8794], ["O", 0.4711, 0.9309, 0.4073], ["Zr", 0.4242, 0.8626, 0.6083], ["O", 0.4381, 0.1977, 0.3778], ["Ti", 0.7758, 0.3715, 0.2483], ["O", 0.5022, 0.6666, 0.9712], ["O", 0.7929, 0.7864, 0.8236], ["O", 0.8585, 0.4675, 0.7819], ["O", 0.6476, 0.8952, 0.0012], ["O", 0.0635, 0.795, 0.092], ["Zr", 0.5197, 0.2981, 0.1899], ["Ti", 0.1614, 0.6525, 0.0442], ["O", 0.2731, 0.027, 0.2523], ["O", 0.6089, 0.5128, 0.7139], ["Zr", 0.1021, 0.0828, 0.2601], ["Ti", 0.1361, 0.3087, 0.4449], ["O", 0.6703, 0.1622, 0.5059], ["O", 0.4209, 0.933, 0.9323], ["Zr", 0.0449, 0.0544, 0.8767], ["Zr", 0.9384, 0.5844, 0.1691], ["O", 0.1195, 0.1249, 0.7121], ["Ti", 0.0236, 0.2967, 0.0344], ["O", 0.0079, 0.3316, 0.5512], ["O", 0.4953, 0.433, 0.0468], ["Zr", 0.103, 0.9974, 0.5717], ["Zr", 0.3443, 0.58, 0.4145], ["O", 0.299, 0.7514, 0.0636], ["O", 0.0146, 0.2586, 0.8703], ["O", 0.9021, 0.9777, 0.9763], ["Zr", 0.875, 0.6245, 0.8804], ["Ti", 0.87, 0.8344, 0.6606], ["O", 0.7832, 0.6696, 0.5984], ["O", 0.62, 0.3525, 0.3424], ["Ti", 0.4189, 0.6236, 0.1268], ["O", 0.624, 0.093, 0.85], ["O", 0.4091, 0.195, 0.9175], ["Ti", 0.1163, 0.306, 0.7168], ["Ti", 0.2306, 0.4105, 0.209], ["O", 0.4595, 0.7024, 0.5036], ["Ti", 0.5052, 0.0703, 0.9695], ["Ti", 0.626, 0.1065, 0.6692], ["Ti", 0.3038, 0.8345, 0.9057], ["O", 0.0088, 0.5797, 0.9879], ["O", 0.8297, 0.7229, 0.0706], ["O", 0.2905, 0.5283, 0.0655], ["O", 0.0779, 0.4838, 0.695], ["Ti", 0.3475, 0.0493, 0.3908], ["O", 0.5245, 0.2681, 0.6484], ["O", 0.1588, 0.366, 0.0357], ["Zr", 0.374, 0.3929, 0.6668], ["O", 0.9106, 0.3945, 0.1264], ["O", 0.4505, 0.4321, 0.5006], ["O", 0.4182, 0.464, 0.8308], ["O", 0.183, 0.9489, 0.9091], ["Ti", 0.6202, 0.6427, 0.6041], ["O", 0.1123, 0.2858, 0.267], ["O", 0.5738, 0.7758, 0.6837], ["O", 0.2895, 0.5611, 0.6126], ["O", 0.9561, 0.0858, 0.5192], ["O", 0.1141, 0.5565, 0.1914], ["O", 0.1933, 0.6807, 0.3953], ["O", 0.7076, 0.5831, 0.942], ["Zr", 0.7576, 0.9614, 0.8745], ["O", 0.9496, 0.9985, 0.2205], ["O", 0.3133, 0.7993, 0.736], ["O", 0.6872, 0.3164, 0.1324], ["O", 0.9747, 0.9435, 0.738], ["O", 0.1125, 0.8014, 0.5863], ["O", 0.7459, 0.9673, 0.682]]}, "run_times": ["r²SCAN and HSE06 on the channel's crystal in our DFT code (8 atoms): 9 s on 16 vCPUs (AMD EPYC).", "melt, quench and vibrations of the glass with PET-MAD, 6 runs (105 atoms): 2,243 to 2,755 s each on 4 vCPUs (AMD EPYC).", "r²SCAN relaxation of the glass in our DFT code, 6 runs (105 atoms): 144 to 437 s each on 16 vCPUs (AMD EPYC, Intel Xeon).", "levels of the glass in our DFT code, once with HSE06 and twice with dielectric-dependent PBE0, 6 runs (105 atoms): 324 to 544 s each on 16 vCPUs (AMD EPYC, Intel Xeon).", "melt and quench of the insulator on the channel with PET-MAD, 10 runs (231 atoms): 785 to 1,268 s each on 16 vCPUs (AMD EPYC, Intel Xeon).", "r²SCAN relaxation of the stack in our DFT code, 10 runs (231 atoms): 111 to 194 s each on 16 vCPUs (AMD EPYC, Intel Xeon)."]}